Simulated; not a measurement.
{"formula": "BaNi2P3", "space_group": "Cmcm", "property": "plasma frequency and Fermi velocity", "method": {"name": "r²SCAN", "program": "The DFT code and BoltzTraP2 26.3.1", "known_error": "In our tests on 28 metals, its plasma frequencies missed the measured ones by 13% in the median and were mostly too high, most of all in the magnets Fe and FeSn, at 1.7 and 2.6 times the measured."}, "notes": ["BoltzTraP2 interpolated the bands from 161 irreducible k-points. The sums over the Fermi surface are at 300 K, without spin–orbit coupling. The plasma frequency is Drude's, unscreened. All electrons are taken to have one mean free path λ, which isn't calculated. Correlations that make electrons heavier are left out."], "caution": "The crystal's structure or ground state is in some doubt; see the notes after the results.", "values": {"plasma_frequency_eV": 3.27, "rms_fermi_velocity_1e5_m_per_s": 5.18, "resistivity_times_mean_free_path_1e-16_ohm_m2": 25.6, "lowest_plasma_frequency_eV": 1.54, "highest_plasma_frequency_eV": 4.15, "resistivity_times_mean_free_path_along_best_axis_1e-16_ohm_m2": 16.9, "resistivity_times_mean_free_path_along_worst_axis_1e-16_ohm_m2": 100}, "structure": {"cell": {"a": 7.266, "b": 11.329, "c": 5.652}, "sites": [["Ba", "4c", 0, 0.2159, 0.25], ["Ni", "8e", 0.3231, 0, 0], ["P", "4c", 0, 0.5949, 0.25], ["P", "8g", 0.1452, 0.9033, 0.25]], "relaxed_in": "r²SCAN", "starting_structure": "a calculated one from the Alexandria database"}, "ground_state": {"method": "r²SCAN", "program": "dft", "energy_above_hull_meV_per_atom": 0, "magnetic_order": "none"}, "notes_on_the_results": {"notes": ["The plasma frequency is 4.15 eV along c, 3.53 along a and 1.54 along b, with a root mean square of 3.27. On their own k-mesh, these sums have 0.30 states per eV and atom at the Fermi level.", "The resistivity times λ is 16.9 × 10⁻¹⁶ Ω m² along c, 20.8 along a and 100 along b, with a harmonic mean of 25.6.", "The remaining notes are on the crystal's structure and ground state.", "Learned potentials relaxed some other structures of this formula and put them higher, and DFT didn't calculate them, so one may still be lower."]}, "run_times": {"this_property": ["r²SCAN single point with band energies, 3 runs (12 atoms, 192 k-points): from 9 s (bands at 68 k-points) to 25 s (bands at 320 k-points) on 16 vCPUs (AMD EPYC), summing to 47 s.", "BoltzTraP2, band interpolation and Boltzmann transport, 2 runs (12 atoms, 5 bands): 4 s (68 irreducible k-points) and 4 s (161 irreducible k-points) on 4 vCPUs (Intel Xeon).", "Together these used 13 vCPU-minutes."]}}